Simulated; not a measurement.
{"formula": "Ca2Rh4ZnAs3", "space_group": "P-4m2", "property": "optical response and colour of a metal", "method": {"name": "r²SCAN", "program": "dft", "known_error": "In our tests on 21 metals, its reflectance near 633 nm missed the measured one by 4 percentage points in the median, but by 19 to 28 in copper, TiN and AuAl₂, and in an earlier test by 38 in VN."}, "notes": ["The spectrum is that of independent particles, without local fields or spin–orbit coupling. The free electrons' damping isn't calculated, but taken as 0.1 eV. The transitions between bands are smeared by 0.1 eV, and their lifetimes, which would smooth peaks and dips, are left out.", "A reflectance is a flat surface's at normal incidence, and the colour is that of its mirror reflection in daylight. They and ε are means over polarisations. The film is free-standing and has that mean ε, and the sunlight is AM1.5G. The sphere is far smaller than the wavelength, and a value for a range is a mean over photon energy.", "The lowest plasmon is taken as the first energy at which ε₁ rises through zero with an ε₂ under 2, or under 5 if that zero is sharp. The strongest peak of energy loss can lie far higher. Over 8 eV ε₁ often grazes zero, so the plasmon can be many eV wide, and another zero could have counted. Its energy hasn't been tested against measurement."], "structure": {"cell": {"a": 4.151, "c": 10.197}, "sites": [["Ca", "2g", 0, 0.5, 0.2547], ["Rh", "1a", 0, 0, 0], ["Rh", "1b", 0.5, 0.5, 0], ["Rh", "2g", 0, 0.5, 0.6317], ["Zn", "1c", 0.5, 0.5, 0.5], ["As", "1d", 0, 0, 0.5], ["As", "2g", 0, 0.5, 0.8645]], "relaxed_in": "r²SCAN", "starting_structure": "a calculated one from the Alexandria database"}, "values": {"unscreened_plasma_energy_of_free_electrons_eV": 3.68, "least_unscreened_plasma_energy_over_polarisations_eV": 3.55, "polarisation_of_plasmon_and_onset": "none, as they are those of the mean ε", "lowest_plasmon_eV": 15.2, "interband_onset_eV": null, "reflectance_percent": {"450 nm": 50, "550 nm": 53, "633 nm": 58, "650 nm": 58}, "permittivity_at_633_nm": {"ε1": -4.0, "ε2": 17}, "interband_ε2": {"0.5 eV": 46, "0.75 eV": 38, "1 eV": 32, "1.25 eV": 31, "1.5 eV": 21, "2 eV": 16, "3 eV": 8.4, "5 eV": 5.6}, "plasmonic_quality_−ε1/ε2_at_633_nm": 0.24, "colour_CIELAB": {"L*": 79, "a*": 1, "b*": 4, "C*": 4}, "sunlight_absorbed_by_an_opaque_piece_percent": 42, "daylight_through_a_10_nm_film_percent": 30, "width_of_hyperbolic_range_eV": 0.0, "absorption_of_a_small_sphere_in_water_um2_per_um3": {"400 to 700 nm": 22, "700 to 1350 nm": 5.3}, "mean_interband_ε2_from_800_to_2500_nm": 33}, "ground_state": {"method": "r²SCAN", "program": "dft", "energy_above_hull_meV_per_atom": 32, "magnetic_order": "none"}, "notes_on_the_results": {"notes": ["The free electrons' plasma energy is 3.68 eV (3.7 across c and 3.6 along c). The mean ε₁ first rises through zero at 3.45 eV, but with an ε₂ of 7.0 that is too damped to count as a plasmon. The lowest zero that is sharp, or has little loss, is the plasmon at 15.20 eV.", "The mean ε₂ of the transitions between bands is already over 1 at 0.3 eV, the lowest energy that is looked at, so no onset is given. A clear window, in which it stays under 1 just above the plasmon, is looked for only where the plasmon lies under 5 eV.", "At 633 nm, by axis, ε is −0.51 + 18i across c and −11 + 14i along c. Depending on the polarisation, it reflects 53% across c and 67% along c, a contrast of 14 points.", "Between 0.5 and 5 eV, a small sphere of it in water absorbs with its most prominent peak at 4.20 eV, where its cross-section for each volume is 58 μm² per μm³ and ε is −0.15 + 5.3i. The sphere's plasmon needs ε₁ near −3.5 and a small ε₂.", "From 1.04 eV to 1.87 eV, ε₁ is negative for one polarisation and positive for another, and that is the widest of several such stretches. But to count as hyperbolic it has to be larger in size than ε₂ in both, and no such range is 0.05 eV wide. Within that stretch it comes nearest at 1.60 eV, where ε is 4.1 + 20i across c and −17 + 23i along c."]}, "run_times": {"this_property": ["r²SCAN single point with independent-particle optics (10 atoms, 384 k-points, 192-point k-mesh for the optics, 157 bands, k·p interpolation between the k-points): 2.9 min on 4 vCPUs (Intel Xeon)."]}}